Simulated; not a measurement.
{"material": "amorphous Y₀.₇Al₀.₃O₁.₂₉N₀.₁₄ on 4H-SiC", "family": "amorphous insulators on GaN and silicon carbide", "design": {"channel": "4H-SiC", "host": "Y", "guest": "Al", "share": 0.3, "nitrogen": 0.1}, "what": "one periodic stack of amorphous Y₀.₇Al₀.₃O₁.₂₉N₀.₁₄ and 4H-SiC(0001), with two interfaces", "formula": "Al12Y29C120H24N7O63Si120", "method": "Quenched from the melt with the learned potential PET-MAD, and partly relaxed in r²SCAN with the channel's inner planes held. The barriers use this stack's line-up, HSE06 edges for the channel, and dielectric-dependent PBE0 edges for the vibrating glass. The channel is two mirrored halves, whose backs are capped with hydrogen and face each other across a gap.", "check_against_measurements": {"summary": "Barriers for holes were compared with 18 photoemission values from three groups, mostly of simple oxides on GaN. A change of insulator within one group's values was 0.63 eV off, against 1.03 eV for predicting no change, but among the metal oxides alone it was hardly better than predicting no change. Barriers for electrons failed the same check (1.6 eV off, no better than no change), and oxynitrides, the interface's own dipole and the other properties are unchecked.", "properties": {"barrier for holes": {"bar": "missed, with an error in a change of 0.63 eV, where 0.5 was allowed and predicting no change gives 1.03", "least_change_taken_as_resolved": "0.65 eV"}}, "failed": {"barrier for electrons": "an error in a change of 1.63 eV, against a bar of 0.50 and 1.60 for predicting no change"}}, "known_limit": "Against 12 measured cases on GaN and SiC, ten of this method's conduction edges were within about 0.8 eV, as often high as low. MgO's was about 3 eV too low, and that of an oxide of Al and Ti 1.5 eV too high. So a change in the barrier for electrons between insulators was no better than predicting none.", "caveats": ["By our own rule, a cell is partly crystallised if its cations' strongest Bragg peak is over half a perfect crystal's. Glassy ones have 0.15 to 0.4 of it, and some lie between.", "The hybrid's gaps of these glasses can miss those of real films by about 2 eV either way. Silica's is 9.9 eV against a measured 8.9 (Afanas'ev and Stesmans, 2000), and MgO's barriers on GaN are 2.3 eV for holes and 0.1 for electrons, against a measured 1.2 and 2.8 (Supardan and colleagues, 2019)."], "quench_ps": 13.8, "partly_crystallised": false, "strongest_bragg_peak_of_the_cations": 0.211, "barriers_ev": {"electrons": 0.483, "holes": 1.462}, "r2scan_gap_at_one_k_point_ev": 1.7, "largest_force_left_ev_angstrom": 0.137, "structure_from_learned_potential": {"lattice_angstrom": [[9.228, 5.328, 0.0], [-9.228, 5.328, 0.0], [0.0, 0.0, 45.633]], "sites_fractional": [["Si", 0.0024, 0.5074, 0.6021], ["Si", 0.1628, 0.8372, 0.5993], ["Si", 0.0069, 0.006, 0.5997], ["Si", 0.1697, 0.3332, 0.6002], ["Si", 0.3268, 0.6655, 0.5991], ["Si", 0.3374, 0.1681, 0.6015], ["Si", 0.4969, 0.5023, 0.6014], ["Si", 0.6636, 0.8318, 0.5996], ["Si", 0.4941, 0.9931, 0.6009], ["Si", 0.6661, 0.3362, 0.6022], ["Si", 0.83, 0.6719, 0.6037], ["Si", 0.8346, 0.1666, 0.6011], ["C", 0.1634, 0.6686, 0.5859], ["C", 0.3335, 0.001, 0.5867], ["C", 0.1719, 0.1701, 0.5861], ["C", 0.3317, 0.5014, 0.5867], ["C", 0.4968, 0.8307, 0.5863], ["C", 0.5017, 0.3366, 0.5875], ["C", 0.6651, 0.6665, 0.5871], ["C", 0.8338, 0.0009, 0.5872], ["C", 0.6649, 0.1661, 0.5887], ["C", 0.8337, 0.504, 0.5893], ["C", 0.9953, 0.8338, 0.5868], ["C", 0.0008, 0.3368, 0.5884], ["Si", 0.1656, 0.6665, 0.545], ["Si", 0.3335, 0.0005, 0.5454], ["Si", 0.168, 0.1673, 0.5452], ["Si", 0.3333, 0.5001, 0.5453], ["Si", 0.4993, 0.8328, 0.545], ["Si", 0.5004, 0.334, 0.5459], ["Si", 0.6668, 0.6664, 0.5457], ["Si", 0.8334, 0.0001, 0.5455], ["Si", 0.6661, 0.1667, 0.5461], ["Si", 0.8334, 0.5012, 0.5464], ["Si", 0.9983, 0.8328, 0.5455], ["Si", 0.0001, 0.3342, 0.5459], ["C", 0.1667, 0.5, 0.5317], ["C", 0.3333, 0.8333, 0.5317], ["C", 0.1667, 1.0, 0.5317], ["C", 0.3333, 0.3333, 0.5317], ["C", 0.5, 0.6667, 0.5317], ["C", 0.5, 0.1667, 0.5317], ["C", 0.6667, 0.5, 0.5317], ["C", 0.8333, 0.8333, 0.5317], ["C", 0.6667, 1.0, 0.5317], ["C", 0.8333, 0.3333, 0.5317], ["C", 0.0, 0.6667, 0.5317], ["C", 0.0, 0.1667, 0.5317], ["Si", 0.1667, 0.5, 0.4902], ["Si", 0.3333, 0.8333, 0.4902], ["Si", 0.1667, 1.0, 0.4902], ["Si", 0.3333, 0.3333, 0.4902], ["Si", 0.5, 0.6667, 0.4902], ["Si", 0.5, 0.1667, 0.4902], ["Si", 0.6667, 0.5, 0.4902], ["Si", 0.8333, 0.8333, 0.4902], ["Si", 0.6667, 1.0, 0.4902], ["Si", 0.8333, 0.3333, 0.4902], ["Si", 0.0, 0.6667, 0.4902], ["Si", 0.0, 0.1667, 0.4902], ["C", 0.1667, 0.6667, 0.4764], ["C", 0.3333, 0.0, 0.4764], ["C", 0.1667, 0.1667, 0.4764], ["C", 0.3333, 0.5, 0.4764], ["C", 0.5, 0.8333, 0.4764], ["C", 0.5, 0.3333, 0.4764], ["C", 0.6667, 0.6667, 0.4764], ["C", 0.8333, 0.0, 0.4764], ["C", 0.6667, 0.1667, 0.4764], ["C", 0.8333, 0.5, 0.4764], ["C", 0.0, 0.8333, 0.4764], ["C", 0.0, 0.3333, 0.4764], ["Si", 0.1667, 0.6667, 0.435], ["Si", 0.3333, 0.0, 0.435], ["Si", 0.1667, 0.1667, 0.435], ["Si", 0.3333, 0.5, 0.435], ["Si", 0.5, 0.8333, 0.435], ["Si", 0.5, 0.3333, 0.435], ["Si", 0.6667, 0.6667, 0.435], ["Si", 0.8333, 0.0, 0.435], ["Si", 0.6667, 0.1667, 0.435], ["Si", 0.8333, 0.5, 0.435], ["Si", 0.0, 0.8333, 0.435], ["Si", 0.0, 0.3333, 0.435], ["C", 1.0, 0.5, 0.4213], ["C", 0.1667, 0.8333, 0.4213], ["C", 0.0, 0.0, 0.4213], ["C", 0.1667, 0.3333, 0.4213], ["C", 0.3333, 0.6667, 0.4213], ["C", 0.3333, 0.1667, 0.4213], ["C", 0.5, 0.5, 0.4213], ["C", 0.6667, 0.8333, 0.4213], ["C", 0.5, 1.0, 0.4213], ["C", 0.6667, 0.3333, 0.4213], ["C", 0.8333, 0.6667, 0.4213], ["C", 0.8333, 0.1667, 0.4213], ["Si", 1.0, 0.5, 0.3798], ["Si", 0.1667, 0.8333, 0.3798], ["Si", 0.0, 0.0, 0.3798], ["Si", 0.1667, 0.3333, 0.3798], ["Si", 0.3333, 0.6667, 0.3798], ["Si", 0.3333, 0.1667, 0.3798], ["Si", 0.5, 0.5, 0.3798], ["Si", 0.6667, 0.8333, 0.3798], ["Si", 0.5, 1.0, 0.3798], ["Si", 0.6667, 0.3333, 0.3798], ["Si", 0.8333, 0.6667, 0.3798], ["Si", 0.8333, 0.1667, 0.3798], ["C", 0.1667, 0.6667, 0.366], ["C", 0.3333, 0.0, 0.366], ["C", 0.1667, 0.1667, 0.366], ["C", 0.3333, 0.5, 0.366], ["C", 0.5, 0.8333, 0.366], ["C", 0.5, 0.3333, 0.366], ["C", 0.6667, 0.6667, 0.366], ["C", 0.8333, 0.0, 0.366], ["C", 0.6667, 0.1667, 0.366], ["C", 0.8333, 0.5, 0.366], ["C", 0.0, 0.8333, 0.366], ["C", 0.0, 0.3333, 0.366], ["H", 0.1667, 0.6667, 0.3426], ["H", 0.3333, 0.0, 0.3426], ["H", 0.1667, 0.1667, 0.3426], ["H", 0.3333, 0.5, 0.3426], ["H", 0.5, 0.8333, 0.3426], ["H", 0.5, 0.3333, 0.3426], ["H", 0.6667, 0.6667, 0.3426], ["H", 0.8333, 0.0, 0.3426], ["H", 0.6667, 0.1667, 0.3426], ["H", 0.8333, 0.5, 0.3426], ["H", 0.0, 0.8333, 0.3426], ["H", 0.0, 0.3333, 0.3426], ["Si", 0.9994, 0.4998, 0.9986], ["Si", 0.1684, 0.8374, 0.0003], ["Si", 0.0006, 0.0068, 0.0016], ["Si", 0.1627, 0.3357, 0.0011], ["Si", 0.3367, 0.6702, 0.9958], ["Si", 0.3263, 0.1717, 0.9978], ["Si", 0.4994, 0.4991, 0.0071], ["Si", 0.666, 0.8365, 0.9979], ["Si", 0.5038, 0.0053, 0.9992], ["Si", 0.6676, 0.3367, 0.9993], ["Si", 0.8406, 0.6727, 0.9997], ["Si", 0.8334, 0.1692, 0.0032], ["C", 0.1677, 0.6679, 0.0119], ["C", 0.3348, 0.0053, 0.0124], ["C", 0.1649, 0.1713, 0.0149], ["C", 0.3335, 0.5027, 0.0132], ["C", 0.5007, 0.8356, 0.0127], ["C", 0.4992, 0.3323, 0.0139], ["C", 0.6689, 0.6691, 0.012], ["C", 0.8306, 0.999, 0.0144], ["C", 0.6661, 0.1707, 0.0143], ["C", 0.835, 0.5039, 0.013], ["C", 0.002, 0.8381, 0.0144], ["C", 1.0, 0.3381, 0.0152], ["Si", 0.1672, 0.667, 0.0542], ["Si", 0.3335, 0.0009, 0.0544], ["Si", 0.1663, 0.1671, 0.0555], ["Si", 0.3329, 0.5008, 0.0555], ["Si", 0.4999, 0.834, 0.0543], ["Si", 0.4995, 0.3321, 0.0557], ["Si", 0.6676, 0.6678, 0.0554], ["Si", 0.8323, 0.9995, 0.0555], ["Si", 0.6661, 0.1671, 0.0554], ["Si", 0.8343, 0.5007, 0.0548], ["Si", 0.0008, 0.834, 0.0555], ["Si", 0.0, 0.3344, 0.0558], ["C", 0.1667, 0.5, 0.0689], ["C", 0.3333, 0.8333, 0.0689], ["C", 0.1667, 1.0, 0.0689], ["C", 0.3333, 0.3333, 0.0689], ["C", 0.5, 0.6667, 0.0689], ["C", 0.5, 0.1667, 0.0689], ["C", 0.6667, 0.5, 0.0689], ["C", 0.8333, 0.8333, 0.0689], ["C", 0.6667, 1.0, 0.0689], ["C", 0.8333, 0.3333, 0.0689], ["C", 0.0, 0.6667, 0.0689], ["C", 0.0, 0.1667, 0.0689], ["Si", 0.1667, 0.5, 0.1104], ["Si", 0.3333, 0.8333, 0.1104], ["Si", 0.1667, 1.0, 0.1104], ["Si", 0.3333, 0.3333, 0.1104], ["Si", 0.5, 0.6667, 0.1104], ["Si", 0.5, 0.1667, 0.1104], ["Si", 0.6667, 0.5, 0.1104], ["Si", 0.8333, 0.8333, 0.1104], ["Si", 0.6667, 1.0, 0.1104], ["Si", 0.8333, 0.3333, 0.1104], ["Si", 0.0, 0.6667, 0.1104], ["Si", 0.0, 0.1667, 0.1104], ["C", 0.1667, 0.6667, 0.1242], ["C", 0.3333, 0.0, 0.1242], ["C", 0.1667, 0.1667, 0.1242], ["C", 0.3333, 0.5, 0.1242], ["C", 0.5, 0.8333, 0.1242], ["C", 0.5, 0.3333, 0.1242], ["C", 0.6667, 0.6667, 0.1242], ["C", 0.8333, 0.0, 0.1242], ["C", 0.6667, 0.1667, 0.1242], ["C", 0.8333, 0.5, 0.1242], ["C", 0.0, 0.8333, 0.1242], ["C", 0.0, 0.3333, 0.1242], ["Si", 0.1667, 0.6667, 0.1655], ["Si", 0.3333, 0.0, 0.1655], ["Si", 0.1667, 0.1667, 0.1655], ["Si", 0.3333, 0.5, 0.1655], ["Si", 0.5, 0.8333, 0.1655], ["Si", 0.5, 0.3333, 0.1655], ["Si", 0.6667, 0.6667, 0.1655], ["Si", 0.8333, 0.0, 0.1655], ["Si", 0.6667, 0.1667, 0.1655], ["Si", 0.8333, 0.5, 0.1655], ["Si", 0.0, 0.8333, 0.1655], ["Si", 0.0, 0.3333, 0.1655], ["C", 1.0, 0.5, 0.1792], ["C", 0.1667, 0.8333, 0.1792], ["C", 0.0, 0.0, 0.1792], ["C", 0.1667, 0.3333, 0.1792], ["C", 0.3333, 0.6667, 0.1792], ["C", 0.3333, 0.1667, 0.1792], ["C", 0.5, 0.5, 0.1792], ["C", 0.6667, 0.8333, 0.1792], ["C", 0.5, 1.0, 0.1792], ["C", 0.6667, 0.3333, 0.1792], ["C", 0.8333, 0.6667, 0.1792], ["C", 0.8333, 0.1667, 0.1792], ["Si", 1.0, 0.5, 0.2207], ["Si", 0.1667, 0.8333, 0.2207], ["Si", 0.0, 0.0, 0.2207], ["Si", 0.1667, 0.3333, 0.2207], ["Si", 0.3333, 0.6667, 0.2207], ["Si", 0.3333, 0.1667, 0.2207], ["Si", 0.5, 0.5, 0.2207], ["Si", 0.6667, 0.8333, 0.2207], ["Si", 0.5, 1.0, 0.2207], ["Si", 0.6667, 0.3333, 0.2207], ["Si", 0.8333, 0.6667, 0.2207], ["Si", 0.8333, 0.1667, 0.2207], ["C", 0.1667, 0.6667, 0.2345], ["C", 0.3333, 0.0, 0.2345], ["C", 0.1667, 0.1667, 0.2345], ["C", 0.3333, 0.5, 0.2345], ["C", 0.5, 0.8333, 0.2345], ["C", 0.5, 0.3333, 0.2345], ["C", 0.6667, 0.6667, 0.2345], ["C", 0.8333, 0.0, 0.2345], ["C", 0.6667, 0.1667, 0.2345], ["C", 0.8333, 0.5, 0.2345], ["C", 0.0, 0.8333, 0.2345], ["C", 0.0, 0.3333, 0.2345], ["H", 0.1667, 0.6667, 0.258], ["H", 0.3333, 0.0, 0.258], ["H", 0.1667, 0.1667, 0.258], ["H", 0.3333, 0.5, 0.258], ["H", 0.5, 0.8333, 0.258], ["H", 0.5, 0.3333, 0.258], ["H", 0.6667, 0.6667, 0.258], ["H", 0.8333, 0.0, 0.258], ["H", 0.6667, 0.1667, 0.258], ["H", 0.8333, 0.5, 0.258], ["H", 0.0, 0.8333, 0.258], ["H", 0.0, 0.3333, 0.258], ["Y", 0.016, 0.3419, 0.7385], ["Y", 0.488, 0.2864, 0.8246], ["O", 0.6682, 0.3388, 0.639], ["O", 0.6098, 0.5118, 0.928], ["N", 0.3466, 0.6696, 0.9591], ["O", 0.7624, 0.2873, 0.7538], ["O", 0.5231, 0.9062, 0.7459], ["O", 0.5406, 0.1462, 0.7054], ["Y", 0.6552, 0.4473, 0.7595], ["O", 0.5754, 0.5475, 0.8301], ["N", 0.5679, 0.5955, 0.7648], ["Al", 0.7709, 0.3278, 0.8786], ["O", 0.3257, 0.0486, 0.843], ["Y", 0.8529, 0.911, 0.6632], ["N", 0.8069, 0.2782, 0.9154], ["N", 0.2933, 0.291, 0.9067], ["Y", 0.2291, 0.6231, 0.8489], ["O", 0.0673, 0.5588, 0.7407], ["O", 0.6771, 0.9747, 0.6875], ["O", 0.851, 0.2883, 0.6971], ["N", 0.3126, 0.1936, 0.9619], ["Y", 0.4984, 0.6428, 0.9296], ["Y", 0.5988, 0.7633, 0.8589], ["Y", 0.7746, 0.2465, 0.8037], ["O", 0.0115, 0.2013, 0.923], ["O", 0.4349, 0.3824, 0.6968], ["O", 0.5161, 0.0122, 0.9632], ["Al", 0.6507, 0.8933, 0.7224], ["O", 0.1544, 0.8325, 0.6345], ["O", 0.4882, 0.5048, 0.6371], ["Al", 0.3034, 0.3979, 0.8747], ["O", 0.87, 0.6965, 0.9635], ["O", 0.0228, 0.0224, 0.8609], ["O", 0.159, 0.8436, 0.9636], ["O", 0.0244, 0.5287, 0.6397], ["O", 0.0218, 0.1188, 0.6912], ["O", 0.215, 0.333, 0.7575], ["O", 0.1451, 0.3402, 0.9656], ["Y", 0.818, 0.5123, 0.9306], ["Y", 0.4555, 0.8765, 0.7941], ["Al", 0.0149, 0.8656, 0.9494], ["O", 0.8142, 0.6767, 0.6402], ["N", 0.7802, 0.2021, 0.8518], ["Y", 0.4797, 0.7816, 0.6666], ["O", 0.6561, 0.8275, 0.6356], ["Al", 0.1783, 0.7089, 0.6537], ["O", 0.2369, 0.8421, 0.7786], ["O", 0.3481, 0.1709, 0.637], ["O", 0.3097, 0.2972, 0.8444], ["O", 0.5136, 0.8509, 0.9082], ["Y", 0.5193, 0.0472, 0.8628], ["Y", 0.1717, 0.3286, 0.8084], ["O", 0.8404, 0.1678, 0.6375], ["Y", 0.0216, 0.3447, 0.6652], ["Y", 0.4862, 0.2707, 0.9285], ["O", 0.1432, 0.1122, 0.7936], ["Al", 0.18, 0.2297, 0.9406], ["O", 0.5888, 0.2911, 0.8693], ["O", 0.4338, 0.2646, 0.7739], ["O", 0.1755, 0.3301, 0.6362], ["O", 0.3065, 0.6663, 0.6354], ["Y", 0.7882, 0.7956, 0.7752], ["O", 0.4291, 0.8282, 0.8446], ["O", 0.555, 0.7145, 0.7055], ["Al", 0.0006, 0.9965, 0.719], ["O", 0.871, 0.5193, 0.8823], ["Y", 0.9714, 0.6539, 0.7123], ["O", 0.0085, 0.3763, 0.7912], ["Y", 0.2317, 0.0876, 0.8812], ["O", 0.0256, 0.0211, 0.635], ["O", 0.8388, 0.1714, 0.968], ["O", 0.1775, 0.4207, 0.7008], ["Y", 0.2483, 0.2313, 0.6693], ["O", 0.007, 0.009, 0.9656], ["Al", 0.9562, 0.3117, 0.9434], ["O", 0.3285, 0.5743, 0.8093], ["O", 0.7855, 0.9583, 0.8922], ["O", 0.9817, 0.4772, 0.9623], ["O", 0.7724, 0.7244, 0.8732], ["O", 0.1782, 0.052, 0.7339], ["Y", 0.7104, 0.0227, 0.9318], ["O", 0.6636, 0.3442, 0.9642], ["Y", 0.9487, 0.1869, 0.8764], ["Y", 0.3484, 0.9444, 0.7249], ["O", 0.0266, 0.8869, 0.9116], ["O", 0.9346, 0.8315, 0.7002], ["O", 0.7367, 0.4609, 0.7101], ["O", 0.832, 0.957, 0.7391], ["O", 0.3889, 0.0433, 0.9044], ["Y", 0.1429, 0.9265, 0.8137], ["O", 0.4902, 0.9716, 0.6369], ["O", 0.6222, 0.8051, 0.8078], ["O", 0.4048, 0.587, 0.8807], ["O", 0.139, 0.3903, 0.8586], ["N", 0.2406, 0.7734, 0.6913], ["Y", 0.8159, 0.6001, 0.8423], ["O", 0.7417, 0.4319, 0.8051], ["O", 0.0768, 0.6757, 0.831], ["O", 0.9124, 0.7818, 0.8105], ["O", 0.5468, 0.0916, 0.8101], ["Al", 0.9031, 0.8898, 0.8858], ["Y", 0.6305, 0.4873, 0.6671], ["Y", 0.0244, 0.6105, 0.7834], ["O", 0.8808, 0.6596, 0.7559], ["Al", 0.2523, 0.1872, 0.762], ["O", 0.6704, 0.8337, 0.9621], ["Y", 0.3457, 0.8585, 0.9351], ["Al", 0.5086, 0.6091, 0.8012], ["Y", 0.6492, 0.1426, 0.6627], ["Y", 0.388, 0.5097, 0.7258], ["Al", 0.7112, 0.2828, 0.7177]]}, "structure_after_r2scan": {"lattice_angstrom": [[9.228, 5.328, 0.0], [-9.228, 5.328, 0.0], [0.0, 0.0, 45.633]], "sites_fractional": [["Si", 0.0038, 0.5084, 0.6005], ["Si", 0.1668, 0.8397, 0.5999], ["Si", 0.0053, 0.004, 0.6001], ["Si", 0.1687, 0.3337, 0.6008], ["Si", 0.3299, 0.669, 0.599], ["Si", 0.3401, 0.1728, 0.6022], ["Si", 0.5034, 0.5038, 0.6013], ["Si", 0.6677, 0.8358, 0.5988], ["Si", 0.4961, 0.9971, 0.6001], ["Si", 0.671, 0.3298, 0.6018], ["Si", 0.8325, 0.6672, 0.6019], ["Si", 0.8372, 0.1688, 0.5999], ["C", 0.167, 0.6716, 0.5858], ["C", 0.3342, 0.0049, 0.5868], ["C", 0.1716, 0.17, 0.587], ["C", 0.3347, 0.5019, 0.5877], ["C", 0.499, 0.8324, 0.586], ["C", 0.5059, 0.3377, 0.588], ["C", 0.6675, 0.6682, 0.5867], ["C", 0.8367, 0.0025, 0.5865], ["C", 0.6675, 0.1643, 0.5868], ["C", 0.8343, 0.5008, 0.5879], ["C", 0.9986, 0.8343, 0.5868], ["C", 0.0033, 0.3387, 0.5874], ["Si", 0.1664, 0.6675, 0.5449], ["Si", 0.3333, 0.0013, 0.5456], ["Si", 0.1679, 0.1671, 0.5456], ["Si", 0.3337, 0.5001, 0.5457], ["Si", 0.4996, 0.8329, 0.545], ["Si", 0.5012, 0.3341, 0.546], ["Si", 0.6667, 0.6665, 0.5455], ["Si", 0.834, 0.0002, 0.5453], ["Si", 0.6666, 0.1662, 0.5455], ["Si", 0.8333, 0.5001, 0.546], ["Si", 0.9993, 0.8332, 0.5456], ["Si", 0.0006, 0.3345, 0.5456], ["C", 0.1667, 0.5, 0.5317], ["C", 0.3333, 0.8333, 0.5317], ["C", 0.1667, 1.0, 0.5317], ["C", 0.3333, 0.3333, 0.5317], ["C", 0.5, 0.6667, 0.5317], ["C", 0.5, 0.1667, 0.5317], ["C", 0.6667, 0.5, 0.5317], ["C", 0.8333, 0.8333, 0.5317], ["C", 0.6667, 1.0, 0.5317], ["C", 0.8333, 0.3333, 0.5317], ["C", 0.0, 0.6667, 0.5317], ["C", 0.0, 0.1667, 0.5317], ["Si", 0.1667, 0.5, 0.4902], ["Si", 0.3333, 0.8333, 0.4902], ["Si", 0.1667, 1.0, 0.4902], ["Si", 0.3333, 0.3333, 0.4902], ["Si", 0.5, 0.6667, 0.4902], ["Si", 0.5, 0.1667, 0.4902], ["Si", 0.6667, 0.5, 0.4902], ["Si", 0.8333, 0.8333, 0.4902], ["Si", 0.6667, 1.0, 0.4902], ["Si", 0.8333, 0.3333, 0.4902], ["Si", 0.0, 0.6667, 0.4902], ["Si", 0.0, 0.1667, 0.4902], ["C", 0.1667, 0.6667, 0.4764], ["C", 0.3333, 0.0, 0.4764], ["C", 0.1667, 0.1667, 0.4764], ["C", 0.3333, 0.5, 0.4764], ["C", 0.5, 0.8333, 0.4764], ["C", 0.5, 0.3333, 0.4764], ["C", 0.6667, 0.6667, 0.4764], ["C", 0.8333, 0.0, 0.4764], ["C", 0.6667, 0.1667, 0.4764], ["C", 0.8333, 0.5, 0.4764], ["C", 0.0, 0.8333, 0.4764], ["C", 0.0, 0.3333, 0.4764], ["Si", 0.1667, 0.6667, 0.435], ["Si", 0.3333, 0.0, 0.435], ["Si", 0.1667, 0.1667, 0.435], ["Si", 0.3333, 0.5, 0.435], ["Si", 0.5, 0.8333, 0.435], ["Si", 0.5, 0.3333, 0.435], ["Si", 0.6667, 0.6667, 0.435], ["Si", 0.8333, 0.0, 0.435], ["Si", 0.6667, 0.1667, 0.435], ["Si", 0.8333, 0.5, 0.435], ["Si", 0.0, 0.8333, 0.435], ["Si", 0.0, 0.3333, 0.435], ["C", 1.0, 0.5, 0.4213], ["C", 0.1667, 0.8333, 0.4213], ["C", 0.0, 0.0, 0.4213], ["C", 0.1667, 0.3333, 0.4213], ["C", 0.3333, 0.6667, 0.4213], ["C", 0.3333, 0.1667, 0.4213], ["C", 0.5, 0.5, 0.4213], ["C", 0.6667, 0.8333, 0.4213], ["C", 0.5, 1.0, 0.4213], ["C", 0.6667, 0.3333, 0.4213], ["C", 0.8333, 0.6667, 0.4213], ["C", 0.8333, 0.1667, 0.4213], ["Si", 1.0, 0.5, 0.3798], ["Si", 0.1667, 0.8333, 0.3798], ["Si", 0.0, 0.0, 0.3798], ["Si", 0.1667, 0.3333, 0.3798], ["Si", 0.3333, 0.6667, 0.3798], ["Si", 0.3333, 0.1667, 0.3798], ["Si", 0.5, 0.5, 0.3798], ["Si", 0.6667, 0.8333, 0.3798], ["Si", 0.5, 1.0, 0.3798], ["Si", 0.6667, 0.3333, 0.3798], ["Si", 0.8333, 0.6667, 0.3798], ["Si", 0.8333, 0.1667, 0.3798], ["C", 0.1667, 0.6667, 0.366], ["C", 0.3333, 0.0, 0.366], ["C", 0.1667, 0.1667, 0.366], ["C", 0.3333, 0.5, 0.366], ["C", 0.5, 0.8333, 0.366], ["C", 0.5, 0.3333, 0.366], ["C", 0.6667, 0.6667, 0.366], ["C", 0.8333, 0.0, 0.366], ["C", 0.6667, 0.1667, 0.366], ["C", 0.8333, 0.5, 0.366], ["C", 0.0, 0.8333, 0.366], ["C", 0.0, 0.3333, 0.366], ["H", 0.1667, 0.6667, 0.3426], ["H", 0.3333, 0.0, 0.3426], ["H", 0.1667, 0.1667, 0.3426], ["H", 0.3333, 0.5, 0.3426], ["H", 0.5, 0.8333, 0.3426], ["H", 0.5, 0.3333, 0.3426], ["H", 0.6667, 0.6667, 0.3426], ["H", 0.8333, 0.0, 0.3426], ["H", 0.6667, 0.1667, 0.3426], ["H", 0.8333, 0.5, 0.3426], ["H", 0.0, 0.8333, 0.3426], ["H", 0.0, 0.3333, 0.3426], ["Si", 0.9959, 0.4928, 0.998], ["Si", 0.1654, 0.8312, 0.0005], ["Si", 0.9992, 0.0011, 0.0007], ["Si", 0.1606, 0.3291, 0.001], ["Si", 0.3355, 0.662, 0.9959], ["Si", 0.325, 0.1664, 0.9982], ["Si", 0.4966, 0.4939, 0.007], ["Si", 0.6633, 0.83, 0.9984], ["Si", 0.4996, 0.9984, 0.9993], ["Si", 0.6644, 0.3306, 0.9992], ["Si", 0.8358, 0.6647, 0.9997], ["Si", 0.8309, 0.1627, 0.003], ["C", 0.1655, 0.662, 0.0115], ["C", 0.3322, 0.9996, 0.0127], ["C", 0.1624, 0.1651, 0.0149], ["C", 0.3307, 0.4966, 0.0136], ["C", 0.4984, 0.8303, 0.0128], ["C", 0.4976, 0.3283, 0.014], ["C", 0.6663, 0.6635, 0.0125], ["C", 0.8299, 0.9938, 0.0141], ["C", 0.6636, 0.1648, 0.014], ["C", 0.8325, 0.4978, 0.0128], ["C", 0.9987, 0.8323, 0.014], ["C", 0.9974, 0.3324, 0.0149], ["Si", 0.1667, 0.6657, 0.0539], ["Si", 0.3331, 0.9999, 0.0544], ["Si", 0.1655, 0.1659, 0.0554], ["Si", 0.3324, 0.4996, 0.0556], ["Si", 0.4995, 0.8331, 0.0543], ["Si", 0.4994, 0.3317, 0.0557], ["Si", 0.667, 0.6666, 0.0555], ["Si", 0.8324, 0.9986, 0.0552], ["Si", 0.6657, 0.1662, 0.0551], ["Si", 0.8339, 0.4996, 0.0546], ["Si", 0.0002, 0.8332, 0.0552], ["Si", 0.9995, 0.3336, 0.0555], ["C", 0.1667, 0.5, 0.0689], ["C", 0.3333, 0.8333, 0.0689], ["C", 0.1667, 1.0, 0.0689], ["C", 0.3333, 0.3333, 0.0689], ["C", 0.5, 0.6667, 0.0689], ["C", 0.5, 0.1667, 0.0689], ["C", 0.6667, 0.5, 0.0689], ["C", 0.8333, 0.8333, 0.0689], ["C", 0.6667, 1.0, 0.0689], ["C", 0.8333, 0.3333, 0.0689], ["C", 0.0, 0.6667, 0.0689], ["C", 0.0, 0.1667, 0.0689], ["Si", 0.1667, 0.5, 0.1104], ["Si", 0.3333, 0.8333, 0.1104], ["Si", 0.1667, 1.0, 0.1104], ["Si", 0.3333, 0.3333, 0.1104], ["Si", 0.5, 0.6667, 0.1104], ["Si", 0.5, 0.1667, 0.1104], ["Si", 0.6667, 0.5, 0.1104], ["Si", 0.8333, 0.8333, 0.1104], ["Si", 0.6667, 1.0, 0.1104], ["Si", 0.8333, 0.3333, 0.1104], ["Si", 0.0, 0.6667, 0.1104], ["Si", 0.0, 0.1667, 0.1104], ["C", 0.1667, 0.6667, 0.1242], ["C", 0.3333, 0.0, 0.1242], ["C", 0.1667, 0.1667, 0.1242], ["C", 0.3333, 0.5, 0.1242], ["C", 0.5, 0.8333, 0.1242], ["C", 0.5, 0.3333, 0.1242], ["C", 0.6667, 0.6667, 0.1242], ["C", 0.8333, 0.0, 0.1242], ["C", 0.6667, 0.1667, 0.1242], ["C", 0.8333, 0.5, 0.1242], ["C", 0.0, 0.8333, 0.1242], ["C", 0.0, 0.3333, 0.1242], ["Si", 0.1667, 0.6667, 0.1655], ["Si", 0.3333, 0.0, 0.1655], ["Si", 0.1667, 0.1667, 0.1655], ["Si", 0.3333, 0.5, 0.1655], ["Si", 0.5, 0.8333, 0.1655], ["Si", 0.5, 0.3333, 0.1655], ["Si", 0.6667, 0.6667, 0.1655], ["Si", 0.8333, 0.0, 0.1655], ["Si", 0.6667, 0.1667, 0.1655], ["Si", 0.8333, 0.5, 0.1655], ["Si", 0.0, 0.8333, 0.1655], ["Si", 0.0, 0.3333, 0.1655], ["C", 1.0, 0.5, 0.1792], ["C", 0.1667, 0.8333, 0.1792], ["C", 0.0, 0.0, 0.1792], ["C", 0.1667, 0.3333, 0.1792], ["C", 0.3333, 0.6667, 0.1792], ["C", 0.3333, 0.1667, 0.1792], ["C", 0.5, 0.5, 0.1792], ["C", 0.6667, 0.8333, 0.1792], ["C", 0.5, 1.0, 0.1792], ["C", 0.6667, 0.3333, 0.1792], ["C", 0.8333, 0.6667, 0.1792], ["C", 0.8333, 0.1667, 0.1792], ["Si", 1.0, 0.5, 0.2207], ["Si", 0.1667, 0.8333, 0.2207], ["Si", 0.0, 0.0, 0.2207], ["Si", 0.1667, 0.3333, 0.2207], ["Si", 0.3333, 0.6667, 0.2207], ["Si", 0.3333, 0.1667, 0.2207], ["Si", 0.5, 0.5, 0.2207], ["Si", 0.6667, 0.8333, 0.2207], ["Si", 0.5, 1.0, 0.2207], ["Si", 0.6667, 0.3333, 0.2207], ["Si", 0.8333, 0.6667, 0.2207], ["Si", 0.8333, 0.1667, 0.2207], ["C", 0.1667, 0.6667, 0.2345], ["C", 0.3333, 0.0, 0.2345], ["C", 0.1667, 0.1667, 0.2345], ["C", 0.3333, 0.5, 0.2345], ["C", 0.5, 0.8333, 0.2345], ["C", 0.5, 0.3333, 0.2345], ["C", 0.6667, 0.6667, 0.2345], ["C", 0.8333, 0.0, 0.2345], ["C", 0.6667, 0.1667, 0.2345], ["C", 0.8333, 0.5, 0.2345], ["C", 0.0, 0.8333, 0.2345], ["C", 0.0, 0.3333, 0.2345], ["H", 0.1667, 0.6667, 0.258], ["H", 0.3333, 0.0, 0.258], ["H", 0.1667, 0.1667, 0.258], ["H", 0.3333, 0.5, 0.258], ["H", 0.5, 0.8333, 0.258], ["H", 0.5, 0.3333, 0.258], ["H", 0.6667, 0.6667, 0.258], ["H", 0.8333, 0.0, 0.258], ["H", 0.6667, 0.1667, 0.258], ["H", 0.8333, 0.5, 0.258], ["H", 0.0, 0.8333, 0.258], ["H", 0.0, 0.3333, 0.258], ["Y", 0.9806, 0.2449, 0.7357], ["Y", 0.4614, 0.2104, 0.8237], ["O", 0.6747, 0.313, 0.6375], ["O", 0.5947, 0.4875, 0.9254], ["N", 0.3489, 0.6546, 0.9592], ["O", 0.7351, 0.2108, 0.7529], ["O", 0.4933, 0.8259, 0.7445], ["O", 0.5248, 0.0639, 0.7025], ["Y", 0.63, 0.3661, 0.7593], ["O", 0.557, 0.4961, 0.8291], ["N", 0.5395, 0.5134, 0.7639], ["Al", 0.7453, 0.2772, 0.879], ["O", 0.2975, 0.9758, 0.8433], ["Y", 0.8519, 0.8491, 0.6637], ["N", 0.7862, 0.2492, 0.9167], ["N", 0.2726, 0.2385, 0.906], ["Y", 0.2116, 0.5651, 0.8485], ["O", 0.0367, 0.4647, 0.7374], ["O", 0.6652, 0.8795, 0.6884], ["O", 0.8328, 0.2238, 0.6958], ["N", 0.3111, 0.1842, 0.9623], ["Y", 0.5031, 0.6367, 0.9288], ["Y", 0.5771, 0.6916, 0.8538], ["Y", 0.752, 0.1799, 0.8054], ["O", 0.0139, 0.203, 0.9228], ["O", 0.3816, 0.2889, 0.6983], ["O", 0.5034, 0.9979, 0.963], ["Al", 0.6193, 0.8012, 0.7236], ["O", 0.1627, 0.8358, 0.6354], ["O", 0.5048, 0.5126, 0.6383], ["Al", 0.2881, 0.3473, 0.8746], ["O", 0.8583, 0.6808, 0.9633], ["O", 0.9973, 0.9829, 0.8625], ["O", 0.1531, 0.8319, 0.9639], ["O", 0.0244, 0.5311, 0.6374], ["O", 0.9946, 0.0368, 0.6967], ["O", 0.1809, 0.247, 0.7568], ["O", 0.1428, 0.3273, 0.9657], ["Y", 0.8021, 0.4916, 0.9292], ["Y", 0.4386, 0.8147, 0.7927], ["Al", 0.0056, 0.8461, 0.9494], ["O", 0.8229, 0.6675, 0.6374], ["N", 0.7542, 0.1421, 0.8539], ["Y", 0.4836, 0.6798, 0.6627], ["O", 0.6665, 0.8395, 0.6351], ["Al", 0.1758, 0.7026, 0.6538], ["O", 0.2189, 0.7635, 0.7762], ["O", 0.3545, 0.1926, 0.6381], ["O", 0.2975, 0.2437, 0.8448], ["O", 0.4969, 0.8313, 0.9066], ["Y", 0.4951, 0.9811, 0.865], ["Y", 0.146, 0.2545, 0.8097], ["O", 0.8486, 0.1734, 0.6359], ["Y", 0.0106, 0.3526, 0.664], ["Y", 0.4718, 0.2386, 0.9281], ["O", 0.137, 0.0485, 0.7966], ["Al", 0.1711, 0.2089, 0.9413], ["O", 0.5646, 0.2336, 0.868], ["O", 0.4107, 0.1852, 0.7717], ["O", 0.1657, 0.3283, 0.637], ["O", 0.3116, 0.6694, 0.6357], ["Y", 0.7637, 0.7121, 0.7759], ["O", 0.4121, 0.7668, 0.8428], ["O", 0.516, 0.6238, 0.7064], ["Al", 0.9703, 0.9088, 0.7226], ["O", 0.8488, 0.4711, 0.8807], ["Y", 0.9377, 0.5744, 0.7124], ["O", 0.9811, 0.2945, 0.7901], ["Y", 0.2107, 0.0387, 0.8801], ["O", 0.0152, 0.0116, 0.6361], ["O", 0.8346, 0.1576, 0.9679], ["O", 0.1478, 0.339, 0.698], ["Y", 0.1868, 0.1779, 0.6694], ["O", 0.008, 0.9992, 0.9641], ["Al", 0.9461, 0.2978, 0.9433], ["O", 0.2997, 0.5047, 0.8074], ["O", 0.7813, 0.918, 0.9007], ["O", 0.9756, 0.466, 0.9615], ["O", 0.7597, 0.6835, 0.8715], ["O", 0.1425, 0.9579, 0.7385], ["Y", 0.6938, 0.0062, 0.9333], ["O", 0.6565, 0.3339, 0.964], ["Y", 0.9317, 0.1415, 0.8788], ["Y", 0.3214, 0.8724, 0.7246], ["O", 0.0116, 0.8387, 0.9114], ["O", 0.8983, 0.7489, 0.7023], ["O", 0.6963, 0.3794, 0.7091], ["O", 0.8008, 0.8726, 0.7418], ["O", 0.3703, 0.0058, 0.9047], ["Y", 0.1262, 0.848, 0.8116], ["O", 0.4852, 0.9794, 0.6351], ["O", 0.5944, 0.7355, 0.804], ["O", 0.3861, 0.5383, 0.8798], ["O", 0.1229, 0.3342, 0.8576], ["N", 0.1828, 0.7027, 0.6932], ["Y", 0.7945, 0.5423, 0.8409], ["O", 0.7084, 0.358, 0.8058], ["O", 0.0539, 0.6062, 0.8278], ["O", 0.8935, 0.7343, 0.8125], ["O", 0.5239, 0.0277, 0.8097], ["Al", 0.8831, 0.8449, 0.8872], ["Y", 0.5558, 0.3674, 0.6669], ["Y", 0.0191, 0.5266, 0.7806], ["O", 0.8623, 0.5775, 0.7579], ["Al", 0.2266, 0.1088, 0.7628], ["O", 0.6655, 0.8216, 0.9626], ["Y", 0.33, 0.8324, 0.9361], ["Al", 0.4786, 0.5385, 0.799], ["Y", 0.6567, 0.0516, 0.6637], ["Y", 0.3517, 0.4262, 0.7277], ["Al", 0.6853, 0.2077, 0.7164]]}, "definitions": "The barrier for holes is the channel's valence edge less the insulator's, and that for electrons is the insulator's conduction edge less the channel's. By our own rule, the glass's valence edge passes over one filled level for every 20 anions, which in oxides usually puts it 0.2 to 0.7 eV under the highest, and with nitrogen can put it further. Its conduction edge passes over up to as many empty levels that are spread over fewer than ten atoms.", "run_times": ["r²SCAN and HSE06 on the channel's crystal (8 atoms): 8 s on 16 vCPUs (Intel Xeon).", "melt, quench and vibrations of the glass with PET-MAD, 6 runs (107 atoms): 1,390 to 1,645 s each on 4 vCPUs (AMD EPYC).", "r²SCAN relaxation of the glass in the DFT code, 6 runs (107 atoms): 167 to 929 s each on 16 vCPUs (Intel Xeon).", "levels of the glass in the DFT code, once with HSE06 and twice with dielectric-dependent PBE0, 6 runs (107 atoms): 273 to 462 s each on 16 vCPUs (Intel Xeon).", "melt and quench of the insulator on the channel with PET-MAD, 10 runs (279 atoms): 945 to 4,989 s each on 16 vCPUs (AMD EPYC).", "r²SCAN relaxation of the stack in the DFT code, 10 runs (375 atoms): 290 to 683 s each on 16 vCPUs (Intel Xeon)."]}